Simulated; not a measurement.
{"formula": "Mg2Zr5O12", "space_group": "P-1", "property": "infrared spectrum", "method": {"name": "r²SCAN, from the harmonic vibrations at Γ and the Born charges", "program": "dft", "known_error": "In our tests of r²SCAN on 200 measured infrared and Raman lines of 41 crystals, half of the frequencies were within 1.6% and nine in ten within 7%, soft ones worst, but no intensity was compared with a measurement."}, "notes": ["By symmetry, the optical modes are 57Ag, seen in Raman spectra alone; and 54Au, seen in infrared spectra alone.", "Only a few kinds of bond are examined in naming a mode's motion, so it may also stretch others.", "The lines are at their harmonic, transverse frequencies. Stability away from Γ wasn't calculated. Intensities are areas, averaged over directions and for a mole of the formula as it's written. A relative one has the largest as 100, and is null where symmetry forbids the line. Only the main shares of the kinetic energy are given.", "The remaining notes are on the crystal's structure and ground state.", "The gap in r²SCAN is typically 20 to 30% too narrow, by our tests."], "values": {"infrared_active_lines": 54, "strongest_line_cm-1": 419, "its_intensity_km_per_mol": 2221, "total_intensity_km_per_mol": 20967, "highest_polar_longitudinal_frequency_cm-1": 761, "lines": [{"frequency_cm-1": 80, "symmetry": "Ag", "relative_intensity": null, "raman_active": true, "kinetic_energy": "Zr 69%, O 27%"}, {"frequency_cm-1": 91, "symmetry": "Ag", "relative_intensity": null, "raman_active": true, "kinetic_energy": "Zr 83%, O 16%"}, {"frequency_cm-1": 94, "symmetry": "Au", "relative_intensity": 5, "raman_active": false, "kinetic_energy": "Zr 51%, O 38%"}, {"frequency_cm-1": 111, "symmetry": "Au", "relative_intensity": 6, "raman_active": false, "kinetic_energy": "Zr 78%, O 16%"}, {"frequency_cm-1": 116, "symmetry": "Ag", "relative_intensity": null, "raman_active": true, "kinetic_energy": "Zr 82%"}, {"frequency_cm-1": 127, "symmetry": "Ag", "relative_intensity": null, "raman_active": true, "kinetic_energy": "Zr 80%"}, {"frequency_cm-1": 130, "symmetry": "Au", "relative_intensity": 15, "raman_active": false, "kinetic_energy": "Zr 54%, O 38%"}, {"frequency_cm-1": 134, "symmetry": "Au", "relative_intensity": 15, "raman_active": false, "kinetic_energy": "Zr 63%, O 32%"}, {"frequency_cm-1": 139, "symmetry": "Ag", "relative_intensity": null, "raman_active": true, "kinetic_energy": "Zr 80%"}, {"frequency_cm-1": 142, "symmetry": "Au", "relative_intensity": 16, "raman_active": false, "kinetic_energy": "O 46%, Zr 40%"}, {"frequency_cm-1": 151, "symmetry": "Au", "relative_intensity": 13, "raman_active": false, "kinetic_energy": "Zr 63%, O 35%"}, {"frequency_cm-1": 152, "symmetry": "Ag", "relative_intensity": null, "raman_active": true, "kinetic_energy": "Zr 61%, O 31%"}, {"frequency_cm-1": 155, "symmetry": "Ag", "relative_intensity": null, "raman_active": true, "kinetic_energy": "Zr 70%, O 29%"}, {"frequency_cm-1": 163, "symmetry": "Au", "relative_intensity": 3, "raman_active": false, "kinetic_energy": "Zr 61%, O 30%"}, {"frequency_cm-1": 167, "symmetry": "Ag", "relative_intensity": null, "raman_active": true, "kinetic_energy": "Zr 58%, O 37%"}, {"frequency_cm-1": 171, "symmetry": "Au", "relative_intensity": 2, "raman_active": false, "kinetic_energy": "Zr 56%, O 34%"}, {"frequency_cm-1": 174, "symmetry": "Au", "relative_intensity": 9, "raman_active": false, "kinetic_energy": "Zr 65%, O 32%"}, {"frequency_cm-1": 174, "symmetry": "Ag", "relative_intensity": null, "raman_active": true, "kinetic_energy": "Zr 55%, O 31%"}, {"frequency_cm-1": 182, "symmetry": "Ag", "relative_intensity": null, "raman_active": true, "kinetic_energy": "Zr 71%, O 19%"}, {"frequency_cm-1": 191, "symmetry": "Au", "relative_intensity": 8, "raman_active": false, "kinetic_energy": "O 54%, Zr 38%"}, {"frequency_cm-1": 192, "symmetry": "Ag", "relative_intensity": null, "raman_active": true, "kinetic_energy": "O 47%, Zr 40%"}, {"frequency_cm-1": 201, "symmetry": "Ag", "relative_intensity": null, "raman_active": true, "kinetic_energy": "Zr 46%, Mg 30%, O 24%"}, {"frequency_cm-1": 207, "symmetry": "Au", "relative_intensity": 1, "raman_active": false, "kinetic_energy": "Zr 45%, Mg 35%, O 21%"}, {"frequency_cm-1": 210, "symmetry": "Ag", "relative_intensity": null, "raman_active": true, "kinetic_energy": "O 48%, Zr 39%"}, {"frequency_cm-1": 213, "symmetry": "Au", "relative_intensity": 10, "raman_active": false, "kinetic_energy": "Zr 60%, O 26%"}, {"frequency_cm-1": 214, "symmetry": "Ag", "relative_intensity": null, "raman_active": true, "kinetic_energy": "Zr 66%, O 28%"}, {"frequency_cm-1": 215, "symmetry": "Au", "relative_intensity": 13, "raman_active": false, "kinetic_energy": "O 50%, Zr 41%"}, {"frequency_cm-1": 223, "symmetry": "Ag", "relative_intensity": null, "raman_active": true, "kinetic_energy": "O 42%, Zr 38%, Mg 19%"}, {"frequency_cm-1": 236, "symmetry": "Ag", "relative_intensity": null, "raman_active": true, "kinetic_energy": "O 46%, Zr 36%, Mg 18%"}, {"frequency_cm-1": 239, "symmetry": "Au", "relative_intensity": 18, "raman_active": false, "kinetic_energy": "Zr 54%, O 39%"}, {"frequency_cm-1": 247, "symmetry": "Au", "relative_intensity": 31, "raman_active": false, "kinetic_energy": "O 45%, Zr 36%, Mg 19%"}, {"frequency_cm-1": 249, "symmetry": "Ag", "relative_intensity": null, "raman_active": true, "kinetic_energy": "Zr 50%, O 37%"}, {"frequency_cm-1": 249, "symmetry": "Au", "relative_intensity": 22, "raman_active": false, "kinetic_energy": "Zr 37%, Mg 34%, O 28%"}, {"frequency_cm-1": 254, "symmetry": "Ag", "relative_intensity": null, "raman_active": true, "kinetic_energy": "O 50%, Zr 33%, Mg 17%"}, {"frequency_cm-1": 268, "symmetry": "Ag", "relative_intensity": null, "raman_active": true, "kinetic_energy": "O 42%, Mg 30%, Zr 28%"}, {"frequency_cm-1": 268, "symmetry": "Au", "relative_intensity": 24, "raman_active": false, "kinetic_energy": "Zr 44%, O 37%, Mg 19%"}, {"frequency_cm-1": 270, "symmetry": "Ag", "relative_intensity": null, "raman_active": true, "kinetic_energy": "O 63%, Zr 28%"}, {"frequency_cm-1": 274, "symmetry": "Au", "relative_intensity": 18, "raman_active": false, "kinetic_energy": "O 49%, Mg 31%, Zr 19%"}, {"frequency_cm-1": 280, "symmetry": "Ag", "relative_intensity": null, "raman_active": true, "kinetic_energy": "Mg 39%, Zr 31%, O 29%"}, {"frequency_cm-1": 282, "symmetry": "Au", "relative_intensity": 7, "raman_active": false, "kinetic_energy": "O 48%, Zr 28%, Mg 24%"}, {"frequency_cm-1": 288, "symmetry": "Ag", "relative_intensity": null, "raman_active": true, "kinetic_energy": "O 51%, Mg 32%, Zr 17%"}, {"frequency_cm-1": 294, "symmetry": "Au", "relative_intensity": 25, "raman_active": false, "kinetic_energy": "Mg 47%, O 31%, Zr 22%"}, {"frequency_cm-1": 309, "symmetry": "Ag", "relative_intensity": null, "raman_active": true, "kinetic_energy": "O 40%, Mg 34%, Zr 25%"}, {"frequency_cm-1": 310, "symmetry": "Au", "relative_intensity": 40, "raman_active": false, "kinetic_energy": "O 42%, Zr 38%, Mg 19%"}, {"frequency_cm-1": 316, "symmetry": "Au", "relative_intensity": 7, "raman_active": false, "kinetic_energy": "O 70%, Mg 16%"}, {"frequency_cm-1": 316, "symmetry": "Ag", "relative_intensity": null, "raman_active": true, "kinetic_energy": "O 38%, Mg 38%, Zr 24%", "motion": "stretches Mg–O"}, {"frequency_cm-1": 322, "symmetry": "Ag", "relative_intensity": null, "raman_active": true, "kinetic_energy": "O 65%, Mg 22%"}, {"frequency_cm-1": 322, "symmetry": "Au", "relative_intensity": 19, "raman_active": false, "kinetic_energy": "O 40%, Mg 37%, Zr 23%"}, {"frequency_cm-1": 326, "symmetry": "Au", "relative_intensity": 12, "raman_active": false, "kinetic_energy": "O 42%, Zr 35%, Mg 23%"}, {"frequency_cm-1": 332, "symmetry": "Ag", "relative_intensity": null, "raman_active": true, "kinetic_energy": "O 60%, Zr 24%, Mg 16%"}, {"frequency_cm-1": 334, "symmetry": "Au", "relative_intensity": 20, "raman_active": false, "kinetic_energy": "O 41%, Mg 34%, Zr 24%"}, {"frequency_cm-1": 335, "symmetry": "Ag", "relative_intensity": null, "raman_active": true, "kinetic_energy": "O 55%, Mg 25%, Zr 20%"}, {"frequency_cm-1": 343, "symmetry": "Ag", "relative_intensity": null, "raman_active": true, "kinetic_energy": "O 59%, Zr 29%"}, {"frequency_cm-1": 347, "symmetry": "Au", "relative_intensity": 4, "raman_active": false, "kinetic_energy": "O 61%, Mg 23%, Zr 15%"}, {"frequency_cm-1": 351, "symmetry": "Ag", "relative_intensity": null, "raman_active": true, "kinetic_energy": "O 62%, Mg 23%"}, {"frequency_cm-1": 358, "symmetry": "Ag", "relative_intensity": null, "raman_active": true, "kinetic_energy": "O 60%, Mg 29%"}, {"frequency_cm-1": 366, "symmetry": "Au", "relative_intensity": 45, "raman_active": false, "kinetic_energy": "O 70%, Mg 20%"}, {"frequency_cm-1": 368, "symmetry": "Au", "relative_intensity": 27, "raman_active": false, "kinetic_energy": "O 73%"}, {"frequency_cm-1": 372, "symmetry": "Au", "relative_intensity": 51, "raman_active": false, "kinetic_energy": "O 75%"}, {"frequency_cm-1": 372, "symmetry": "Ag", "relative_intensity": null, "raman_active": true, "kinetic_energy": "O 47%, Zr 27%, Mg 25%"}, {"frequency_cm-1": 380, "symmetry": "Au", "relative_intensity": 66, "raman_active": false, "kinetic_energy": "O 84%", "motion": "stretches Zr–O"}, {"frequency_cm-1": 384, "symmetry": "Ag", "relative_intensity": null, "raman_active": true, "kinetic_energy": "O 73%, Mg 18%", "motion": "stretches Zr–O"}, {"frequency_cm-1": 390, "symmetry": "Ag", "relative_intensity": null, "raman_active": true, "kinetic_energy": "O 82%", "motion": "stretches Zr–O"}, {"frequency_cm-1": 394, "symmetry": "Au", "relative_intensity": 35, "raman_active": false, "kinetic_energy": "O 66%, Zr 23%", "motion": "stretches Zr–O"}, {"frequency_cm-1": 397, "symmetry": "Au", "relative_intensity": 31, "raman_active": false, "kinetic_energy": "O 82%", "motion": "stretches Zr–O"}, {"frequency_cm-1": 404, "symmetry": "Ag", "relative_intensity": null, "raman_active": true, "kinetic_energy": "O 88%", "motion": "stretches Zr–O"}, {"frequency_cm-1": 407, "symmetry": "Au", "relative_intensity": 24, "raman_active": false, "kinetic_energy": "O 80%", "motion": "stretches Zr–O"}, {"frequency_cm-1": 417, "symmetry": "Ag", "relative_intensity": null, "raman_active": true, "kinetic_energy": "O 78%"}, {"frequency_cm-1": 419, "symmetry": "Au", "relative_intensity": 100, "raman_active": false, "kinetic_energy": "O 79%, Zr 19%", "motion": "stretches Zr–O"}, {"frequency_cm-1": 421, "symmetry": "Ag", "relative_intensity": null, "raman_active": true, "kinetic_energy": "O 88%"}, {"frequency_cm-1": 422, "symmetry": "Au", "relative_intensity": 14, "raman_active": false, "kinetic_energy": "O 90%"}, {"frequency_cm-1": 426, "symmetry": "Ag", "relative_intensity": null, "raman_active": true, "kinetic_energy": "O 85%"}, {"frequency_cm-1": 426, "symmetry": "Au", "relative_intensity": 27, "raman_active": false, "kinetic_energy": "O 84%"}, {"frequency_cm-1": 439, "symmetry": "Ag", "relative_intensity": null, "raman_active": true, "kinetic_energy": "O 85%", "motion": "stretches Zr–O"}, {"frequency_cm-1": 445, "symmetry": "Ag", "relative_intensity": null, "raman_active": true, "kinetic_energy": "O 88%"}, {"frequency_cm-1": 447, "symmetry": "Au", "relative_intensity": 16, "raman_active": false, "kinetic_energy": "O 87%", "motion": "stretches Zr–O"}, {"frequency_cm-1": 453, "symmetry": "Ag", "relative_intensity": null, "raman_active": true, "kinetic_energy": "O 90%", "motion": "stretches Zr–O"}, {"frequency_cm-1": 461, "symmetry": "Au", "relative_intensity": 18, "raman_active": false, "kinetic_energy": "O 91%", "motion": "stretches Zr–O"}, {"frequency_cm-1": 480, "symmetry": "Au", "relative_intensity": 10, "raman_active": false, "kinetic_energy": "O 95%", "motion": "stretches Zr–O"}, {"frequency_cm-1": 487, "symmetry": "Ag", "relative_intensity": null, "raman_active": true, "kinetic_energy": "O 93%", "motion": "stretches Zr–O"}, {"frequency_cm-1": 496, "symmetry": "Au", "relative_intensity": 20, "raman_active": false, "kinetic_energy": "O 90%", "motion": "stretches Zr–O"}, {"frequency_cm-1": 500, "symmetry": "Ag", "relative_intensity": null, "raman_active": true, "kinetic_energy": "O 94%", "motion": "stretches Zr–O"}, {"frequency_cm-1": 501, "symmetry": "Au", "relative_intensity": 6, "raman_active": false, "kinetic_energy": "O 94%", "motion": "stretches Zr–O"}, {"frequency_cm-1": 508, "symmetry": "Ag", "relative_intensity": null, "raman_active": true, "kinetic_energy": "O 95%", "motion": "stretches Zr–O"}, {"frequency_cm-1": 515, "symmetry": "Ag", "relative_intensity": null, "raman_active": true, "kinetic_energy": "O 93%", "motion": "stretches Zr–O"}, {"frequency_cm-1": 520, "symmetry": "Ag", "relative_intensity": null, "raman_active": true, "kinetic_energy": "O 94%", "motion": "stretches Zr–O"}, {"frequency_cm-1": 522, "symmetry": "Au", "relative_intensity": 17, "raman_active": false, "kinetic_energy": "O 96%", "motion": "stretches Zr–O"}, {"frequency_cm-1": 526, "symmetry": "Au", "relative_intensity": 9, "raman_active": false, "kinetic_energy": "O 95%", "motion": "stretches Zr–O"}, {"frequency_cm-1": 533, "symmetry": "Au", "relative_intensity": 7, "raman_active": false, "kinetic_energy": "O 97%", "motion": "stretches Zr–O"}, {"frequency_cm-1": 542, "symmetry": "Ag", "relative_intensity": null, "raman_active": true, "kinetic_energy": "O 94%", "motion": "stretches Zr–O"}, {"frequency_cm-1": 545, "symmetry": "Au", "relative_intensity": 2, "raman_active": false, "kinetic_energy": "O 97%", "motion": "stretches Zr–O"}, {"frequency_cm-1": 552, "symmetry": "Ag", "relative_intensity": null, "raman_active": true, "kinetic_energy": "O 96%", "motion": "stretches Zr–O"}, {"frequency_cm-1": 557, "symmetry": "Ag", "relative_intensity": null, "raman_active": true, "kinetic_energy": "O 98%", "motion": "stretches Zr–O"}, {"frequency_cm-1": 558, "symmetry": "Au", "relative_intensity": 10, "raman_active": false, "kinetic_energy": "O 97%", "motion": "stretches Zr–O"}, {"frequency_cm-1": 570, "symmetry": "Ag", "relative_intensity": null, "raman_active": true, "kinetic_energy": "O 98%", "motion": "stretches Zr–O"}, {"frequency_cm-1": 575, "symmetry": "Au", "relative_intensity": 3, "raman_active": false, "kinetic_energy": "O 97%", "motion": "stretches Zr–O"}, {"frequency_cm-1": 580, "symmetry": "Ag", "relative_intensity": null, "raman_active": true, "kinetic_energy": "O 99%", "motion": "stretches Zr–O"}, {"frequency_cm-1": 585, "symmetry": "Ag", "relative_intensity": null, "raman_active": true, "kinetic_energy": "O 97%", "motion": "stretches Zr–O"}, {"frequency_cm-1": 590, "symmetry": "Au", "relative_intensity": 8, "raman_active": false, "kinetic_energy": "O 98%", "motion": "stretches Zr–O"}, {"frequency_cm-1": 600, "symmetry": "Au", "relative_intensity": 7, "raman_active": false, "kinetic_energy": "O 98%", "motion": "stretches Zr–O"}, {"frequency_cm-1": 635, "symmetry": "Ag", "relative_intensity": null, "raman_active": true, "kinetic_energy": "O 97%", "motion": "stretches Zr–O"}, {"frequency_cm-1": 640, "symmetry": "Au", "relative_intensity": 10, "raman_active": false, "kinetic_energy": "O 97%", "motion": "stretches Zr–O"}, {"frequency_cm-1": 649, "symmetry": "Ag", "relative_intensity": null, "raman_active": true, "kinetic_energy": "O 88%", "motion": "stretches Zr–O"}, {"frequency_cm-1": 664, "symmetry": "Ag", "relative_intensity": null, "raman_active": true, "kinetic_energy": "O 95%", "motion": "stretches Zr–O"}, {"frequency_cm-1": 666, "symmetry": "Au", "relative_intensity": 10, "raman_active": false, "kinetic_energy": "O 97%", "motion": "stretches Zr–O"}, {"frequency_cm-1": 675, "symmetry": "Au", "relative_intensity": 6, "raman_active": false, "kinetic_energy": "O 98%", "motion": "stretches Zr–O"}, {"frequency_cm-1": 714, "symmetry": "Au", "relative_intensity": 0, "raman_active": false, "kinetic_energy": "O 90%", "motion": "stretches Zr–O"}, {"frequency_cm-1": 718, "symmetry": "Ag", "relative_intensity": null, "raman_active": true, "kinetic_energy": "O 97%", "motion": "stretches Zr–O"}, {"frequency_cm-1": 721, "symmetry": "Ag", "relative_intensity": null, "raman_active": true, "kinetic_energy": "O 95%", "motion": "stretches Zr–O"}, {"frequency_cm-1": 754, "symmetry": "Au", "relative_intensity": 0, "raman_active": false, "kinetic_energy": "O 95%", "motion": "stretches Zr–O"}, {"frequency_cm-1": 756, "symmetry": "Ag", "relative_intensity": null, "raman_active": true, "kinetic_energy": "O 96%", "motion": "stretches Zr–O"}]}, "structure": {"cell": {"a": 6.071, "b": 6.171, "c": 12.417, "alpha": 99.52, "beta": 99.45, "gamma": 98.89}, "sites": [["Mg", "2i", 0.0965, 0.1372, 0.4097], ["Mg", "2i", 0.3614, 0.6789, 0.9538], ["Zr", "2i", 0.1135, 0.1457, 0.9116], ["Zr", "2i", 0.1784, 0.3908, 0.6808], ["Zr", "2i", 0.2011, 0.3858, 0.1798], ["Zr", "2i", 0.3646, 0.6998, 0.4491], ["Zr", "2i", 0.4868, 0.9929, 0.7523], ["O", "2i", 0.0529, 0.413, 0.8356], ["O", "2i", 0.0727, 0.8129, 0.4594], ["O", "2i", 0.0786, 0.8197, 0.9565], ["O", "2i", 0.0868, 0.4187, 0.3397], ["O", "2i", 0.1635, 0.064, 0.7106], ["O", "2i", 0.189, 0.0531, 0.1909], ["O", "2i", 0.3136, 0.421, 0.039], ["O", "2i", 0.3278, 0.4511, 0.5473], ["O", "2i", 0.4101, 0.674, 0.7813], ["O", "2i", 0.4265, 0.6816, 0.2847], ["O", "2i", 0.4347, 0.0829, 0.4101], ["O", "2i", 0.441, 0.1098, 0.9092]], "relaxed_in": "r²SCAN", "starting_structure": "a calculated one from the Materials Project"}, "ground_state": {"method": "r²SCAN", "program": "dft", "energy_above_hull_meV_per_atom": 44, "magnetic_order": "none"}, "notes_on_the_results": {"notes": ["The Born charges, as means over directions and each element's atoms, are 2.26 for Mg, 5.15 for Zr and −2.52 for O. A line's dipole needn't follow from the mean Born charges, since their principal values run from 4.22 to 6.43 for Zr and from −3.98 to −1.32 for O."]}, "run_times": {"this_property": ["r²SCAN DFPT Γ-point phonons, permittivity and Born charges with their ground state (38 atoms, 24 k-points, further k-points of its own for the field's response): 2.6 min on 16 vCPUs (AMD EPYC)."]}}